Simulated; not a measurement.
{"formula": "CaMg6ZnO8", "space_group": "P4/mmm", "property": "lattice thermal conductivity", "of": {"temperature_K": 300}, "method": {"name": "the phonons' Boltzmann equation with three-phonon, four-phonon and isotope scattering, and wave-like tunnelling between branches, on forces from r²SCAN", "program": "The DFT code, phono3py 4.13 and FourPhonon 1.3, with our own scripts for the force constants", "known_error": "In our test of r²SCAN near 300 K on 44 crystals that are bonded in three dimensions, it lay typically 13% above single crystals' measured values and 50% above polycrystals', and one in ten was off by a factor of 2."}, "notes": ["Ca and Mg are ordered here on sites with like surroundings, over which a real sample may mix them at random. The conductivity is the ordered model's. Scattering by disorder is left out, so the disordered alloy's may be several times lower, above all where it mixes unlike masses.", "The conductivity is a mean over directions, for the perfect lattice as it is at 0 K, whether or not that survives to this temperature.", "The force constants were fitted to the forces in 68 randomly displaced supercells, with Born charges found by perturbation theory with r²SCAN.", "The strongest bonds set the cubic forces' share, which says little of a loosely held atom.", "The carriers' medians are weighted by the heat that each mode carries, and that of the free path needn't be the product of the other two. These medians follow whichever modes still carry the heat, so more scattering can raise them.", "Branches are counted from the lowest at each wavevector.", "The phonons' mesh has 405 wavevectors, and a listed mode's share of the heat is that of all its equivalent wavevectors together. The modes nearest Γ also stand for the longer waves that the mesh misses, so their shares, and those of the lowest frequencies, depend on the mesh.", "Tunnelling between branches is in the conductivity, and is left out of the shares of the heat and of the medians.", "This cell is nearly made up of copies of a smaller one, whose branches it folds together, so tunnelling's share isn't settled. In our test, on structures that a learned potential relaxed and with its forces, practically pure MgO, Si and AlN in cells of 16 to 64 atoms got 11 to 25% less conductivity than in their own cells, and up to 22% of it counted as tunnelling, against under 1%.", "An element's sites are numbered in the order in which the structure lists them.", "Wavevectors q are in the reciprocal axes of the conventional cell.", "The remaining notes are on the crystal's structure and ground state.", "The gap in r²SCAN is typically 20 to 30% too narrow, by our tests."], "caution": "The crystal's structure or ground state is in some doubt; see the notes after the results.", "values": {"conductivity_W_per_m_K": 9.1, "conductivity_by_axis_W_per_m_K": {"a": 10, "b": 10, "c": 7.2}, "isotopically_pure_conductivity_W_per_m_K": 9.3, "conductivity_in_100_nm_grains_W_per_m_K": 5.4, "conductivity_by_axis_within_one_100_nm_grain_W_per_m_K": {"a": 5.9, "b": 5.9, "c": 4.3}, "frequency_below_which_heat_is_carried_in_100_nm_grains_cm-1": {"50%": 143, "90%": 384}, "percent_of_heat_by_the_lowest_three_branches_in_100_nm_grains": 50, "lattice_thermal_diffusivity_mm2_per_s": 2.8, "isochoric_heat_capacity_MJ_per_m3_K": 3.22, "heat_carriers": {"median_free_path_nm": 48, "median_speed_km_per_s": 5.3, "median_lifetime_ps": 10, "percent_of_heat_capacity_that_carries_half_the_heat": 0.27}, "frequency_below_which_heat_is_carried_cm-1": {"50%": 70, "90%": 322}, "percent_of_heat_by_frequency_cm-1": {"0 to 50": 32, "50 to 100": 26, "100 to 150": 13, "150 to 200": 5, "200 to 250": 8, "250 to 300": 3, "300 to 350": 4, "350 to 400": 2, "400 to 450": 2, "over 450": 3}, "percent_of_heat_by_branch": {"1": 21, "2": 40, "3": 10, "4": 2, "5": 2, "6": 3, "7 to 48": 22}, "modes_that_carry_the_most_heat": [{"branch": 2, "at": "q = (1/9, 0, 0)", "equivalent_wavevectors": 4, "frequency_cm-1": 48, "speed_km_per_s": 5.5, "lifetime_ps": 77, "percent_of_heat": 13.5}, {"branch": 1, "at": "q = (1/9, 0, 0)", "equivalent_wavevectors": 4, "frequency_cm-1": 47, "speed_km_per_s": 5.3, "lifetime_ps": 66, "percent_of_heat": 11.0}, {"branch": 2, "at": "q = (1/9, 0, 1/5)", "equivalent_wavevectors": 8, "frequency_cm-1": 64, "speed_km_per_s": 5.3, "lifetime_ps": 34, "percent_of_heat": 8.9}, {"branch": 2, "at": "q = (1/9, 1/9, 0)", "equivalent_wavevectors": 4, "frequency_cm-1": 68, "speed_km_per_s": 5.5, "lifetime_ps": 32, "percent_of_heat": 4.7}, {"branch": 1, "at": "q = (0, 0, 1/5)", "equivalent_wavevectors": 2, "frequency_cm-1": 44, "speed_km_per_s": 5.5, "lifetime_ps": 51, "percent_of_heat": 3.9}, {"branch": 2, "at": "q = (0, 0, 1/5)", "equivalent_wavevectors": 2, "frequency_cm-1": 44, "speed_km_per_s": 5.5, "lifetime_ps": 51, "percent_of_heat": 3.9}, {"branch": 3, "at": "q = (1/9, 0, 1/5)", "equivalent_wavevectors": 8, "frequency_cm-1": 100, "speed_km_per_s": 7.9, "lifetime_ps": 5.4, "percent_of_heat": 3.1}, {"branch": 2, "at": "q = (2/9, 1/9, 0)", "equivalent_wavevectors": 8, "frequency_cm-1": 104, "speed_km_per_s": 4.6, "lifetime_ps": 11, "percent_of_heat": 1.7}], "heat_capacity_weighted_anharmonic_linewidth_percent_of_frequency": 2.7, "cubic_forces_at_classical_thermal_displacements_percent_of_harmonic": 13, "four_phonon_percent_of_heat_carrying_phonons_scattering": 11, "tunnelling_percent_of_conductivity": null}, "structure": {"cell": {"a": 4.323, "c": 8.563}, "sites": [["Ca", "1a", 0, 0, 0], ["Mg", "1b", 0, 0, 0.5], ["Mg", "1d", 0.5, 0.5, 0.5], ["Mg", "4i", 0, 0.5, 0.2562], ["Zn", "1c", 0.5, 0.5, 0], ["O", "2e", 0, 0.5, 0.5], ["O", "2f", 0, 0.5, 0], ["O", "2g", 0, 0, 0.2647], ["O", "2h", 0.5, 0.5, 0.2532]], "relaxed_in": "r²SCAN", "starting_structure": "a calculated one from the Alexandria database"}, "ground_state": {"method": "r²SCAN", "program": "dft", "energy_above_hull_meV_per_atom": 84, "magnetic_order": "none"}, "notes_on_the_results": {"notes": ["The conductivity would be 13% higher without four-phonon scattering, and unchanged in the relaxation-time approximation.", "Our own correction for the longest sound waves, which phono3py's mesh samples poorly, gives 20% of the conductivity.", "The grains' walls are taken to scatter every phonon. The conductivity in grains includes 0.80 W/(m K) of tunnelling, which was calculated again with the walls' scattering added to the modes' widths. The values by axis within one grain include tunnelling.", "Tunnelling isn't calculated again for the mean values without four-phonon scattering and with one isotope of each element, but is held at 0.80 W/(m K).", "By the fitted force constants, the lowest optical mode at Γ is 143 cm⁻¹, moving the atoms mostly perpendicular to c, with 65% of its kinetic energy on Zn, 18% on Mg and 12% on O; and the lowest mode of the waves that double the cell, at Z, is 95 cm⁻¹, moving the atoms mostly perpendicular to c, with 53% of its kinetic energy on Zn, 19% on Ca, 16% on O (10% on O2) and 12% on Mg (12% on Mg3). A mode can be low because its atoms are heavy, so these shares needn't show which atom is held most loosely.", "A separate calculation of its harmonic spectrum, by frozen waves, found no imaginary mode at its own wavevectors.", "The remaining notes are on the crystal's structure and ground state.", "Learned potentials relaxed some other structures of this formula and put them higher, and DFT didn't calculate them, so one may still be lower."]}, "run_times": {"this_property": ["Drawing of randomly displaced supercells: 1 s on 4 vCPUs (AMD EPYC).", "r²SCAN single point, 32 runs: from 11 s (48 atoms, 6 k-points) to 59 s (80 atoms, 4 k-points) on 4 vCPUs (Intel Xeon), summing to 16 min.", "r²SCAN single point, 40 runs: from 4 s (80 atoms, 6 k-points) to 24 s (80 atoms, 2×2×2 k-mesh) on 16 vCPUs, summing to 8.3 min.", "r²SCAN DFPT permittivity and Born charges with their ground state (16 atoms, 64 k-points, further k-points of its own for the field's response): 13 s on 16 vCPUs (Intel Xeon).", "phono3py and FourPhonon, phonon Boltzmann transport with three-phonon scattering and randomly sampled four-phonon processes, after a fit of force constants to given forces (16 atoms, 405 three-phonon q-points): 99 s on 16 vCPUs (Intel Xeon).", "Together these used 3.8 vCPU-hours."]}}